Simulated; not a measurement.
{"formula": "SrPd2In2", "space_group": "C2/m", "property": "plasma frequency and Fermi velocity", "method": {"name": "r²SCAN", "program": "The DFT code and BoltzTraP2 26.3.1", "known_error": "In our tests on 28 metals, its plasma frequencies missed the measured ones by 13% in the median and were mostly too high, most of all in the magnets Fe and FeSn, at 1.7 and 2.6 times the measured."}, "notes": ["BoltzTraP2 interpolated the bands from 1268 irreducible k-points. The sums over the Fermi surface are at 300 K, without spin–orbit coupling. The plasma frequency is Drude's, unscreened. All electrons are taken to have one mean free path λ, which isn't calculated. Correlations that make electrons heavier are left out."], "caution": "The crystal's structure or ground state is in some doubt; see the notes after the results.", "values": {"plasma_frequency_eV": 4.61, "rms_fermi_velocity_1e5_m_per_s": 6.54, "resistivity_times_mean_free_path_1e-16_ohm_m2": 16.2, "lowest_plasma_frequency_eV": 3.63, "highest_plasma_frequency_eV": 5.03, "resistivity_times_mean_free_path_along_best_axis_1e-16_ohm_m2": 13.9, "resistivity_times_mean_free_path_along_worst_axis_1e-16_ohm_m2": 24.4}, "structure": {"cell": {"a": 6.676, "b": 7.176, "c": 5.702, "beta": 118.66}, "sites": [["Sr", "2a", 0, 0, 0], ["Pd", "4h", 0, 0.2054, 0.5], ["In", "4i", 0.3823, 0, 0.7022]], "relaxed_in": "r²SCAN", "starting_structure": "a calculated one from the Alexandria database"}, "ground_state": {"method": "r²SCAN", "program": "dft", "energy_above_hull_meV_per_atom": 56, "magnetic_order": "none"}, "notes_on_the_results": {"notes": ["The plasma frequency is 3.63 eV at 9° from c and 5.03 across that direction, with a root mean square of 4.61. On their own k-mesh, these sums have 0.46 states per eV and atom at the Fermi level.", "The resistivity times λ is 24.4 × 10⁻¹⁶ Ω m² at 14° from c and 13.9 across that direction, with a harmonic mean of 16.2.", "The remaining notes are on the crystal's structure and ground state.", "Another structure of this formula, one from Alexandria in space group P4/nmm, lies 32 meV per atom below the crystal."]}, "run_times": {"this_property": ["r²SCAN single point with band energies (5 atoms, 360 k-points, bands at 201 k-points): 28 s on 4 vCPUs (Intel Xeon).", "r²SCAN single point with band energies, 4 runs (5 atoms, 360 k-points): from 11 s (bands at 1,268 k-points) to 30 s (bands at 320 k-points) on 16 vCPUs, summing to 75 s.", "BoltzTraP2, band interpolation and Boltzmann transport, 3 runs (5 atoms): from 7 s (4 bands, 498 irreducible k-points) to 10 s (4 bands, 1,268 irreducible k-points) on 4 vCPUs (AMD EPYC), summing to 25 s.", "Together these used 24 vCPU-minutes."]}}